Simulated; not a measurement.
{"formula": "NaHgBr3", "space_group": "P-1", "property": "Bader charges", "method": {"name": "r²SCAN+rVV10, with Bader's analysis of the density", "program": "our DFT code", "known_error": "In our tests on over 100 crystals, our DFT code's and VASP's mean charges of an element differed by 0.01 e in the median, and by about 0.3 e at most, in perchlorates, where our DFT code's match a calculation with all the electrons."}, "notes": ["Sites are numbered by element in the order of the structure's list, and are given only where an element's atoms differ by 0.05 e or more.", "A Bader charge is not an oxidation state: in a salt it's usually smaller, and in an alloy it also counts how the atoms share the space.", "Our own script averages the atoms' charges, and gives any maximum of the density on a bond between two like atoms of a non-metal or metalloid to those atoms.", "The values leave out spin–orbit coupling.", "The remaining notes are on the crystal's structure and ground state.", "The gap of a halide in r²SCAN+rVV10 is typically 25 to 35% too narrow, by our tests."], "caution": "The crystal's structure or ground state is in some doubt; see the notes after the results.", "structure": {"cell": {"a": 6.816, "b": 7.246, "c": 8.026, "alpha": 120.15, "beta": 96.75, "gamma": 110.46}, "sites": [["Na", "2i", 0.1592, 0.3033, 0.3526], ["Hg", "2i", 0.3805, 0.7339, 0.1898], ["Br", "2i", 0.0887, 0.8186, 0.0575], ["Br", "2i", 0.2396, 0.8112, 0.5539], ["Br", "2i", 0.4554, 0.5179, 0.769]], "relaxed_in": "r²SCAN+rVV10", "starting_structure": "a calculated one from the Alexandria database"}, "values": {"mean_charges_e": {"Na": 0.88, "Hg": 0.75, "Br": -0.54}, "charges_of_unlike_sites_e": {"Br1": -0.51, "Br2": -0.62, "Br3": -0.5}, "mean_basin_volumes_Å3": {"Na": 9.8, "Hg": 22.9, "Br": 38.7}}, "ground_state": {"method": "r²SCAN+rVV10", "program": "our DFT code", "energy_above_hull_meV_per_atom": 36, "magnetic_order": "none"}, "notes_on_the_results": {"notes": ["The remaining notes are on the crystal's structure and ground state.", "The crystal's relaxation moved far from the starting structure.", "The crystal's strongest bonds, judged by their lengths, formed layers before its relaxation, and now form a three-dimensional network."]}, "run_times": {"this_property": ["Our DFT code, r²SCAN+rVV10 single point with Bader charges (10 atoms, 150 k-points): 18 s on 16 vCPUs (Intel Xeon)."]}}